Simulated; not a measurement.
{"formula": "YMg3Zn", "space_group": "P2_1/m", "property": "optical response and colour of a metal", "method": {"name": "r²SCAN", "program": "dft", "known_error": "In our tests on 21 metals, its reflectance near 633 nm missed the measured one by 4 percentage points in the median, but by 19 to 28 in copper, TiN and AuAl₂, and in an earlier test by 38 in VN."}, "notes": ["The spectrum is that of independent particles, without local fields or spin–orbit coupling. The free electrons' damping isn't calculated, but taken as 0.1 eV. The transitions between bands are smeared by 0.1 eV, and their lifetimes, which would smooth peaks and dips, are left out.", "A reflectance is a flat surface's at normal incidence, and the colour is that of its mirror reflection in daylight. They and ε are means over polarisations. The film is free-standing and has that mean ε, and the sunlight is AM1.5G. The sphere is far smaller than the wavelength, and a value for a range is a mean over photon energy.", "The lowest plasmon is taken as the first energy at which ε₁ rises through zero with an ε₂ under 2, or under 5 if that zero is sharp. The strongest peak of energy loss can lie far higher. Over 8 eV ε₁ often grazes zero, so the plasmon can be many eV wide, and another zero could have counted. Its energy hasn't been tested against measurement."], "values": {"unscreened_plasma_energy_of_free_electrons_eV": 4.29, "least_unscreened_plasma_energy_over_polarisations_eV": 3.06, "polarisation_of_plasmon_and_onset": "in the direction in which the crystal conducts best", "lowest_plasmon_eV": 11.67, "interband_onset_eV": null, "reflectance_percent": {"450 nm": 61, "550 nm": 64, "633 nm": 63, "650 nm": 63}, "permittivity_at_633_nm": {"ε1": -8.3, "ε2": 19}, "interband_ε2": {"0.5 eV": 98, "0.75 eV": 56, "1 eV": 36, "1.25 eV": 24, "1.5 eV": 21, "2 eV": 18, "3 eV": 11, "5 eV": 3.4}, "plasmonic_quality_−ε1/ε2_at_633_nm": 0.45, "colour_CIELAB": {"L*": 84, "a*": -2, "b*": 2, "C*": 3}, "sunlight_absorbed_by_an_opaque_piece_percent": 32, "daylight_through_a_10_nm_film_percent": 24, "width_of_hyperbolic_range_eV": 0.0, "absorption_of_a_small_sphere_in_water_um2_per_um3": {"400 to 700 nm": 17, "700 to 1350 nm": 4.9}, "mean_interband_ε2_from_800_to_2500_nm": 42}, "structure": {"cell": {"a": 7.386, "b": 3.983, "c": 8.142, "beta": 106.41}, "sites": [["Y", "2e", 0.1798, 0.25, 0.1643], ["Mg", "2e", 0.0876, 0.25, 0.653], ["Mg", "2e", 0.6564, 0.25, 0.481], ["Mg", "2e", 0.6641, 0.25, 0.0989], ["Zn", "2e", 0.5013, 0.25, 0.7515]], "relaxed_in": "r²SCAN", "starting_structure": "a calculated one from the Alexandria database"}, "ground_state": {"method": "r²SCAN", "program": "dft", "energy_above_hull_meV_per_atom": 52, "magnetic_order": "none"}, "notes_on_the_results": {"notes": ["The free electrons' plasma energy is 4.29 eV (5.5 along b, 4.0 at 8° from c and 3.1 nearly perpendicular to the bc plane). The plasmon is given for light polarised in the direction in which the crystal conducts best. With the transitions between bands, the lowest plasmon lies at 11.67 eV, where that polarisation's ε₁ rises through zero and ε₂, with the free electrons' part, is 0.20.", "For light polarised in the direction in which the crystal conducts best, the ε₂ of the transitions between bands is already over 1 at 0.3 eV, the lowest energy that is looked at, so no onset is given. A clear window, in which it stays under 1 just above the plasmon, is looked for only where the plasmon lies under 5 eV.", "At 633 nm, depending on the polarisation, the reflectance runs from 60 to 65%, a contrast of 4 points by the unrounded values.", "The absorption of a small sphere of it in water has no strong, clear peak between 0.5 and 5 eV, but rises to 148 μm² per μm³ by 5 eV. The sphere's plasmon needs ε₁ near −3.5 and a small ε₂.", "From 0.3 eV, the lowest energy that is looked at, to 0.46 eV, ε₁ is negative for one polarisation and positive for another. But to count as hyperbolic it has to be larger in size than ε₂ in both, and no such range is 0.05 eV wide. Within that stretch it comes nearest at 0.37 eV, where ε is −203 + 172i along b and 6.0 + 149i nearly perpendicular to the bc plane."]}, "run_times": {"this_property": ["r²SCAN single point with independent-particle optics (10 atoms, 270 k-points, 131 bands, k·p interpolation between the k-points): 52 s on 16 vCPUs (AMD EPYC)."]}}